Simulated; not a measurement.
{"series": "Binding of F⁻, to give Zn(II) with n × fluoride, at a net charge of +2 − n", "what_changes": "the number of ligands, n", "about": "These values are gathered from the members' own records, and the series may have further members that aren't given here. A pair of members is compared in the methods that have both. The methods disagree on it if two put it in opposite orders, each by more than any stated margin, and it's otherwise too close to tell if one is within that margin. Signs are counted likewise. A percentage is null where the mean size is within the margin. Agreement between methods doesn't show that they're right.", "quantities": [{"quantity": "log₁₀ K of binding, with 12 outer waters", "methods_and_checks": ["Single points in def2-TZVPD and SMD water, with any CCSD(T) in a local approximation (DLPNO) and near its basis limit, on B3LYP-D4's structures and vibrations of the lowest forms that a learned potential proposed, at 25 °C. Any CCSD(T) has ωB97M-V's outer waters. All methods share their arrangements, which scatter by about 6 kJ/mol a solute, so small differences between members may be chance. Against 553 binding constants that were measured, or follow from measured constants, ωB97M-V's values with 12 outer waters were 2.5 powers of ten off on average (50% of their mean size), with a mean error of +1.8. The other methods' average misses were: PBE0-D3(BJ) 3.3, r²SCAN-D4 2.9, CCSD(T) 2.5 (on 131). Between like-charged cases that differ only in the ion or the ligand, the 2741 changes were off by 67% of their measured mean size, and 92% of the 1754 of a power of ten or more had the right sign. Within one oxidation state, the 2708 changes were off by 67% of their measured mean size, and 92% of the 1736 of a power of ten or more had the right sign. The check of ωB97M-V, whose marks were 2 powers of ten, 50% and 85%, was missed."], "members": [{"member": "n = 1", "note": "[Zn(H₂O)₆]²⁺ + F⁻ ⇌ [ZnF(H₂O)₅]⁺ + H₂O.", "ωB97M-V": 2.6, "PBE0-D3(BJ)": 2.1, "r²SCAN-D4": 2.5, "CCSD(T)": 4.2}, {"member": "n = 2", "note": "[ZnF(H₂O)₅]⁺ + F⁻ ⇌ [ZnF₂(H₂O)₄] + H₂O.", "ωB97M-V": 0.0, "PBE0-D3(BJ)": -0.8, "r²SCAN-D4": -0.1, "CCSD(T)": 1.3}, {"member": "n = 3", "note": "[ZnF₂(H₂O)₄] + F⁻ ⇌ [ZnF₃(H₂O)₂]⁻ + 2 H₂O.", "ωB97M-V": -1.3, "PBE0-D3(BJ)": 0.0, "r²SCAN-D4": -1.4, "CCSD(T)": 1.0}, {"member": "n = 4", "note": "[ZnF₃(H₂O)₂]⁻ + F⁻ ⇌ [ZnF₄]²⁻ + 2 H₂O.", "ωB97M-V": -3.7, "PBE0-D3(BJ)": -2.2, "r²SCAN-D4": -4.4, "CCSD(T)": -2.1}], "agreement": {"margin": 0.5, "all methods": {"on_each_member's_sign": {"agree": 2, "disagree": 2}, "on_each_pair's_order": {"agree": 5, "disagree": 1}}, "PBE0-D3(BJ) against ωB97M-V": {"on_each_member's_sign": {"agree": 2, "disagree": 0, "too_close_to_tell": 2}, "on_each_pair's_order": {"agree": 5, "disagree": 1}, "mean_difference": 0.375, "mean_absolute_difference_as_percent_of_the_mean_size": 53.9, "mean_absolute_difference_in_changes_between_members_as_percent_of_their_mean_size": 43.1}, "r²SCAN-D4 against ωB97M-V": {"on_each_member's_sign": {"agree": 3, "disagree": 0, "too_close_to_tell": 1}, "on_each_pair's_order": {"agree": 6, "disagree": 0}, "mean_difference": -0.25, "mean_absolute_difference_as_percent_of_the_mean_size": 13.2, "mean_absolute_difference_in_changes_between_members_as_percent_of_their_mean_size": 8.9}, "CCSD(T) against ωB97M-V": {"on_each_member's_sign": {"agree": 2, "disagree": 1, "too_close_to_tell": 1}, "on_each_pair's_order": {"agree": 5, "disagree": 0, "too_close_to_tell": 1}, "mean_difference": 1.7, "mean_absolute_difference_as_percent_of_the_mean_size": 89.5, "mean_absolute_difference_in_changes_between_members_as_percent_of_their_mean_size": 14.9}}}, {"quantity": "log₁₀ K of binding, with no outer waters", "methods_and_checks": ["Single points in def2-TZVPD and SMD water, with any CCSD(T) in a local approximation (DLPNO) and near its basis limit, on B3LYP-D4's structures and vibrations of the lowest forms that a learned potential proposed, at 25 °C. Each species' form was chosen by ωB97M-V, allowing for outer waters, and so needn't be its lowest without them, or in another method. Against 553 binding constants that were measured, or follow from measured constants, ωB97M-V's values with no outer waters were 9.3 powers of ten off on average (185% of their mean size), with a mean error of +9.3. The other methods' average misses were: PBE0-D3(BJ) 10.0, r²SCAN-D4 10.1, LC-ωPBE-D3(BJ) 10.4, CCSD(T) 9.1 (on 188). Between like-charged cases that differ only in the ion or the ligand, the 2741 changes were off by 121% of their measured mean size, and 93% of the 1754 of a power of ten or more had the right sign. Within one oxidation state, the 2708 changes were off by 120% of their measured mean size, and 93% of the 1736 of a power of ten or more had the right sign. The check of ωB97M-V, whose marks were 2 powers of ten, 50% and 85%, was missed."], "members": [{"member": "n = 1", "note": "[Zn(H₂O)₆]²⁺ + F⁻ ⇌ [ZnF(H₂O)₅]⁺ + H₂O.", "ωB97M-V": 13.2, "PBE0-D3(BJ)": 13.0, "r²SCAN-D4": 14.2, "LC-ωPBE-D3(BJ)": 12.4, "CCSD(T)": 14.8}, {"member": "n = 2", "note": "[ZnF(H₂O)₅]⁺ + F⁻ ⇌ [ZnF₂(H₂O)₄] + H₂O.", "ωB97M-V": 11.4, "PBE0-D3(BJ)": 11.2, "r²SCAN-D4": 12.4, "LC-ωPBE-D3(BJ)": 10.6, "CCSD(T)": 12.7}, {"member": "n = 3", "note": "[ZnF₂(H₂O)₄] + F⁻ ⇌ [ZnF₃(H₂O)₂]⁻ + 2 H₂O.", "ωB97M-V": 11.7, "PBE0-D3(BJ)": 12.3, "r²SCAN-D4": 12.0, "LC-ωPBE-D3(BJ)": 12.2, "CCSD(T)": 14.0}, {"member": "n = 4", "note": "[ZnF₃(H₂O)₂]⁻ + F⁻ ⇌ [ZnF₄]²⁻ + 2 H₂O.", "ωB97M-V": 11.3, "PBE0-D3(BJ)": 11.9, "r²SCAN-D4": 11.6, "LC-ωPBE-D3(BJ)": 12.0, "CCSD(T)": 13.0}], "agreement": {"margin": 0.5, "all methods": {"on_each_member's_sign": {"agree": 4, "disagree": 0}, "on_each_pair's_order": {"agree": 1, "disagree": 1, "too_close_to_tell": 4}}, "PBE0-D3(BJ) against ωB97M-V": {"on_each_member's_sign": {"agree": 4, "disagree": 0}, "on_each_pair's_order": {"agree": 3, "disagree": 0, "too_close_to_tell": 3}, "mean_difference": 0.2, "mean_absolute_difference_as_percent_of_the_mean_size": 3.4, "mean_absolute_difference_in_changes_between_members_as_percent_of_their_mean_size": 53.3}, "r²SCAN-D4 against ωB97M-V": {"on_each_member's_sign": {"agree": 4, "disagree": 0}, "on_each_pair's_order": {"agree": 3, "disagree": 0, "too_close_to_tell": 3}, "mean_difference": 0.65, "mean_absolute_difference_as_percent_of_the_mean_size": 5.5, "mean_absolute_difference_in_changes_between_members_as_percent_of_their_mean_size": 46.7}, "LC-ωPBE-D3(BJ) against ωB97M-V": {"on_each_member's_sign": {"agree": 4, "disagree": 0}, "on_each_pair's_order": {"agree": 1, "disagree": 0, "too_close_to_tell": 5}, "mean_difference": -0.1, "mean_absolute_difference_as_percent_of_the_mean_size": 5.9, "mean_absolute_difference_in_changes_between_members_as_percent_of_their_mean_size": 96.7}, "CCSD(T) against ωB97M-V": {"on_each_member's_sign": {"agree": 4, "disagree": 0}, "on_each_pair's_order": {"agree": 3, "disagree": 0, "too_close_to_tell": 3}, "mean_difference": 1.73, "mean_absolute_difference_as_percent_of_the_mean_size": 14.5, "mean_absolute_difference_in_changes_between_members_as_percent_of_their_mean_size": 51.7}}}, {"quantity": "the product's shortest bond from the centre to that ligand, in Å", "methods_and_checks": ["B3LYP-D4 in C-PCM water, with no outer waters. Each species' form was chosen by ωB97M-V, allowing for outer waters, and so needn't be its lowest without them, or in another method."], "members": [{"member": "n = 1", "note": "In [ZnF(H₂O)₅]⁺.", "B3LYP-D4": 1.933}, {"member": "n = 2", "note": "In [ZnF₂(H₂O)₄].", "B3LYP-D4": 1.94}, {"member": "n = 3", "note": "In [ZnF₃(H₂O)₂]⁻.", "B3LYP-D4": 1.927}, {"member": "n = 4", "note": "In [ZnF₄]²⁻.", "B3LYP-D4": 1.938}]}]}